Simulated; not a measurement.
{"formula": "Ag3PuCl8", "space_group": "C2/m", "property": "Bader charges", "method": {"name": "r²SCAN+rVV10, with Bader's analysis of the density", "program": "our DFT code", "known_error": "In our tests on over 100 crystals, our DFT code's and VASP's mean charges of an element differed by 0.01 e in the median, and by about 0.3 e at most, in perchlorates, where our DFT code's match a calculation with all the electrons."}, "notes": ["Sites are numbered by element in the order of the structure's list, and are given only where an element's atoms differ by 0.05 e or more.", "A Bader charge is not an oxidation state: in a salt it's usually smaller, and in an alloy it also counts how the atoms share the space.", "Our own script averages the atoms' charges, and gives any maximum of the density on a bond between two like atoms of a non-metal or metalloid to those atoms.", "Electrons between the atoms, as in an electride, count as an atom's unless the density has a maximum there.", "The values leave out spin–orbit coupling.", "The remaining notes are on the crystal's structure and ground state.", "A partly filled 5f shell has several states in r²SCAN, and a calculation can end in one that is up to 0.1 eV per atom above the lowest, with another gap and another ranking of the magnetic orders.", "r²SCAN puts the filled 5f levels of plutonium too high and the empty ones too low, which can close a gap, and then makes its magnetic order unreliable.", "Without a U, r²SCAN+rVV10 can turn an insulating oxide or halide with moments into a metal.", "r²SCAN+rVV10 can give a metal moments that are too large, or that the real one lacks, and can choose the wrong order."], "caution": "The crystal's structure or ground state is in some doubt; see the notes after the results.", "values": {"mean_charges_e": {"Ag": 0.71, "Pu": 2.24, "Cl": -0.55}, "charges_of_unlike_sites_e": {"Cl1": -0.48, "Cl2": -0.57, "Cl3": -0.57}, "mean_basin_volumes_Å3": {"Ag": 18.3, "Pu": 17.8, "Cl": 28.4}}, "structure": {"cell": {"a": 12.273, "b": 7.733, "c": 7.333, "beta": 119.76}, "sites": [["Ag", "2a", 0, 0, 0], ["Ag", "4f", 0.25, 0.25, 0.5], ["Pu", "2b", 0, 0.5, 0], ["Cl", "4i", 0.2358, 0, 0.268], ["Cl", "4i", 0.2549, 0, 0.7766], ["Cl", "8j", 0.008, 0.2667, 0.7491]], "relaxed_in": "r²SCAN+rVV10", "starting_structure": "a calculated one from the Alexandria database"}, "ground_state": {"method": "r²SCAN+rVV10", "program": "our DFT code", "energy_above_hull_meV_per_atom": 42, "magnetic_order": "ferromagnetic"}, "notes_on_the_results": {"notes": ["The remaining notes are on the crystal's structure and ground state.", "The crystal's structure is within 0.1 Å of space group R-3m.", "The ground state's moments on plutonium are the spins alone, without the orbital moments that spin–orbit coupling brings. The real moments on plutonium, and their order, may be quite different, or they may vanish."]}, "run_times": {"this_property": ["Our DFT code, r²SCAN+rVV10 single point with Bader charges (12 atoms, 384 k-points, spin-polarised): 3.5 min on 16 vCPUs (Intel Xeon)."]}}